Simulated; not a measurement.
{"formula": "CoFe2PaO6", "space_group": "Pc", "property": "magnetic ground state among collinear orders", "method": {"name": "r²SCAN+U (U = 2.3 eV on Co and 2.5 eV on Fe)", "program": "dft", "known_error": "On oxides and halides with a U in our tests, it told rightly whether a magnet has a net moment or is an antiferromagnet in 158 of 184, missed measured ordered moments by 0.3 μB on average, and gave an order to 10 of 11 that really have none."}, "notes": ["The moments are spins alone, and a site's is that within a sphere whose radius is about 0.4 of its atom's shortest bond.", "A label such as Fe2 counts that element's sites, in the structure's order.", "The values with spin–orbit coupling rest on a further run, with no atom moved and the spins started along c. All the others leave it out.", "Few compounds of Pa have been made, so a missing competing phase is likelier than usual.", "In our tests on oxides, the gap in r²SCAN with a U missed measured ones by 0.5 eV on average, and was about as often too wide as too narrow.", "With a U, an order of the d orbitals can distort a crystal far more than it really does."], "caution": "Some of these results are doubtful; see the notes after them.", "values": {"magnetic_order": "ferrimagnetic", "kind_of_order_is_decided_in_this_method": true, "net_moment_μB_per_formula_unit": 2.0, "magnetisation_T": 0.21, "site_moments_μB": {"Co": 2.58, "Fe2": 3.37, "Fe1": -3.93, "O6": -0.03, "O1": -0.04, "O2": -0.04, "O4": -0.07}, "with_spin_orbit": {"sizes_of_spin_moments_μB": {"Co": 2.57, "Fe": {"from": 3.36, "to": 3.93}}, "net_spin_moment_μB_per_formula_unit": 2.0}, "without_it_on_the_same_k_points": {"sizes_of_spin_moments_μB": {"Co": 2.58, "Fe": {"from": 3.37, "to": 3.93}}, "net_spin_moment_μB_per_formula_unit": 2.0}}, "structure": {"cell": {"a": 5.319, "b": 5.499, "c": 9.335, "beta": 124.63}, "sites": [["Co", "2a", 0, 0.2145, 0], ["Fe", "2a", 0.2289, 0.2146, 0.7219], ["Fe", "2a", 0.7198, 0.245, 0.2187], ["Pa", "2a", 0.5032, 0.3227, 0.4915], ["O", "2a", 0.1094, 0.1694, 0.4684], ["O", "2a", 0.3196, 0.3076, 0.9538], ["O", "2a", 0.409, 0.1184, 0.2625], ["O", "2a", 0.604, 0.3842, 0.7721], ["O", "2a", 0.8271, 0.0306, 0.6213], ["O", "2a", 0.9516, 0.4803, 0.137]], "relaxed_in": "r²SCAN+U (U = 2.3 eV on Co and 2.5 eV on Fe)", "starting_structure": "a calculated one from the Alexandria database"}, "ground_state": {"method": "r²SCAN+U", "program": "dft", "energy_above_hull_meV_per_atom": 97}, "notes_on_the_results": {"notes": ["By their coarse meshes of k-points, the list's energies can be several meV off.", "The runs in the list of orders had another structure, spin state or filling of the orbitals than the ground state, so their energies don't measure the coupling of its spins.", "The crystal's relaxation began in space group P2_1/c with 20 atoms in the primitive cell, and didn't keep that symmetry.", "The lowest calculated mixture of competing phases rests on the fitted energy of Co, with which that metal's compounds are usually off by 0.1 eV for each of its atoms, and seldom by over 0.3. Alloys and other metal-rich compounds of Co are left out in r²SCAN+U, and one of them might lower the mixture.", "Spins are opposed in all of the Co–Fe1 pairs at 2.91 Å and in none of the Co–Fe2 pairs at 3.15 Å.", "This is the lowest state found from 29 collinear starts. The list's distances and energies, per Co or Fe atom, are from rougher runs with fewer k-points, on one structure from earlier in the search, far from the final one. With the two compared states relaxed and with the full k-points, this state lies 71 meV per Co or Fe atom below parallel spins. The list leaves out further states, from −57 up. In the list, the states at −43 and 0 are metals.", "Parallel spins gain 254 meV per Co or Fe atom by a distortion that changes the crystal's symmetry, to which an opposed order led, and the comparison allows for that.", "The electrons with a U may settle in several states, and this is the lowest that a search found in this cell. The orbitals with a U have less symmetry than the starting structure, and the atoms were free to follow."]}}